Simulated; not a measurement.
{"material": "amorphous Sb₅₃Te₂₂S₁₈Se₇", "nominal_atomic_percent": {"S": 18.0, "Sb": 53.0, "Se": 7.0, "Te": 22.0}, "how_its_cells_were_made": "A learned potential (a NEP) cooled 6 melts of about 100 atoms (starting temperature 1200 K) at 0.7 to 2.1 K/ps, under 0.3 GPa, and another, PET-MAD, annealed them. VASP, in r²SCAN+rVV10 without spin, then relaxed each glass's atoms and volume at 0 K. The melts were cooled under a load, which was chosen to bring six trial glasses near their measured densities. So fast a quench leaves more disorder than a real glass has, and the composition may really crystallise or unmix.", "cell": "Number 1 of 6. One cell's values scatter about the glass's.", "atoms_in_the_cell": {"S": 18, "Sb": 52, "Se": 7, "Te": 22}, "structure": {"method": "A learned potential's quench, last relaxed in r²SCAN+rVV10 by our DFT code.", "cubic_cell_side_angstrom": 14.645, "positions_angstrom": {"S": [[10.91, 0.88, 13.56], [1.44, 8.9, 4.9], [12.45, 12.15, 13.35], [4.1, 11.29, 5.41], [11.04, 8.62, 14.3], [5.24, 1.19, 4.89], [12.88, 1.47, 6.35], [11.69, 4.5, 13.18], [6.3, 3.74, 13.48], [14.21, 6.48, 0.26], [10.47, 9.52, 11.04], [8.76, 6.39, 12.06], [13.6, 7.62, 10.03], [12.71, 4.21, 9.7], [2.03, 2.75, 6.13], [13.17, 8.05, 3.21], [1.91, 7.83, 11.44], [9.59, 13.06, 11.33]], "Sb": [[12.11, 6.52, 1.59], [13.24, 13.93, 7.37], [0.22, 13.62, 0.65], [8.85, 9.36, 6.26], [3.18, 0.75, 11.95], [10.16, 10.43, 2.3], [0.6, 4.81, 3.76], [14.43, 9.06, 11.83], [13.94, 4.53, 11.83], [11.7, 6.76, 6.16], [7.53, 1.69, 2.06], [10.24, 10.78, 13.22], [6.23, 4.07, 10.23], [0.05, 0.73, 4.2], [3.84, 3.56, 11.82], [9.53, 7.92, 3.78], [1.58, 9.79, 0.1], [10.05, 2.86, 12.35], [3.6, 10.98, 7.85], [0.28, 2.69, 7.84], [7.27, 1.35, 13.79], [2.1, 5.07, 13.84], [7.13, 13.76, 7.1], [0.76, 7.39, 2.36], [7.72, 8.39, 10.8], [1.1, 7.65, 8.68], [5.53, 3.73, 2.61], [7.27, 12.23, 4.56], [6.71, 5.52, 0.6], [9.95, 11.83, 9.17], [9.53, 4.49, 4.07], [2.96, 4.98, 6.95], [10.64, 6.21, 8.8], [9.53, 1.52, 4.1], [5.8, 14.27, 3.08], [11.85, 13.99, 11.87], [6.52, 12.31, 12.89], [13.63, 2.87, 0.61], [7.37, 1.77, 6.07], [2.01, 11.22, 3.87], [11.02, 7.27, 12.18], [3.9, 8.29, 4.9], [4.5, 0.88, 14.48], [0.69, 10.4, 7.71], [7.33, 10.66, 1.81], [4.02, 8.72, 12.6], [4.47, 12.71, 0.2], [5.11, 14.02, 10.27], [12.8, 0.44, 2.01], [11.28, 2.23, 9.71], [2.28, 12.2, 13.01], [0.84, 0.13, 9.16]], "Se": [[9.65, 13.93, 7.55], [3.88, 11.04, 11.22], [5.31, 7.17, 10.97], [3.42, 5.67, 4.42], [14.2, 12.98, 5.14], [12.72, 4.32, 3.04], [3.74, 6.59, 0.31]], "Te": [[7.28, 11.03, 9.05], [7.16, 1.38, 10.25], [6.86, 4.87, 4.79], [4.36, 8.01, 7.66], [14.58, 1.89, 12.63], [14.37, 6.08, 6.59], [1.82, 4.28, 9.92], [3.32, 14.16, 7.94], [2.25, 14.23, 2.55], [9.48, 3.71, 8.12], [7.07, 9.6, 13.59], [10.0, 12.66, 4.03], [8.31, 13.18, 0.26], [6.87, 7.94, 2.88], [14.63, 11.41, 10.26], [1.75, 3.23, 1.43], [4.99, 3.22, 7.86], [14.21, 11.05, 1.63], [3.71, 9.91, 1.93], [8.05, 7.06, 7.87], [9.33, 4.4, 1.24], [11.58, 9.48, 6.98]]}}, "density": {"method": "The volume that VASP's r²SCAN+rVV10 gave after the learned potential's quench.", "known_error": "It was about 4% under the measured density in 32 chalcogenide glasses and films.", "g_per_cm3": 5.43}, "thermal_conductivity": {"method": "Calculated by the harmonic theory of Allen and Feldman, in r²SCAN+rVV10 without spin, by our plane-wave PAW DFT code. That relaxed the cell's atoms again at its volume, to 0.003 eV/Å, and found its force constants by perturbation theory, at 300 eV and Γ. They were interpolated to 4×4×4 wavevectors. The long-ranged forces of the Born charges are left out in this cell, and the levels there are smeared by 0.05 eV. A mode's diffusivity sums its couplings to the others by the heat flux, and we gave that sum's delta function a Gaussian's standard deviation of 0.34 meV, which is four spacings of the lower half of the modes. The modes have Bose–Einstein statistics, and the structure is frozen at every temperature. Anharmonicity, the long free paths of sound waves, any electrons' heat and a film's interfaces are left out.", "known_error": "It usually reads low, and it failed its check on changes. For about 35 chalcogenide glasses and films at room temperature, it gave a median of about 0.75 of the measured value, and 0.6 to 1.15 for eight in ten. Most bulk selenides read about 0.7, as did Ge₂Sb₂Te₅, the best-measured film, while one laboratory's films and two Te-rich glasses mostly read high. It followed the changes among bulk Ge–Ga–Se glasses, but among like tellurides it did worse than assuming none. Other temperatures are unchecked, and many such glasses soften or crystallise below 600 K.", "at_300_k_w_per_m_k": 0.152, "along_x_y_and_z_at_300_k_w_per_m_k": [0.114, 0.177, 0.166], "by_temperature_w_per_m_k": {"100 K": 0.141, "150 K": 0.148, "200 K": 0.15, "250 K": 0.152, "300 K": 0.152, "400 K": 0.153, "500 K": 0.153, "600 K": 0.154}, "notes_on_the_results": {"cautions": ["Its response to a field was very uneven, or off by over 10% by the program's estimate, so it was run again without the field."]}}, "notes_on_the_results": {"remarks": ["2 of the 6 melts showed Bragg peaks at first, and ended amorphous only when cooled again, faster."]}, "run_times": ["r²SCAN+rVV10 relaxation, perturbation theory with a field and Allen–Feldman sums in our DFT code (99 atoms): 984 s on 16 vCPUs (AMD EPYC).", "r²SCAN+rVV10 relaxation, perturbation theory and Allen–Feldman sums in our DFT code (99 atoms): 758 s on 16 vCPUs (AMD EPYC)."]}